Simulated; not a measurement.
{"formula": "CaPb(BO3)2", "space_group": "R-3", "property": "refractive index and optical absorption", "method": {"name": "r²SCAN by independent particles, moved to HSE06's gap, without excitons, local fields, phonons or spin–orbit coupling", "program": "dft", "known_error": "In our tests on 54 crystals with direct gaps over 1.2 eV, it missed the refractive index measured below the gap by 3% on average, while Abbe numbers were about a quarter too high, and absorption near the edge was often only half the measured."}, "notes": ["Local fields, which are strong in a molecule or a molecular ion, would lower the index most along its bonds, and can halve the birefringence. If p, d or f levels of Pb form a band edge, spin–orbit coupling mixes them, which can shrink the spread between polarisations.", "The onsets share the error of HSE06's gap. In our tests on 150 semiconductors to which it gave 1 to 4 eV, HSE06 missed the measured gap by 0.3 eV on average, and was up to about 1 eV too narrow in ionic ones.", "The remaining notes are on the crystal's structure and ground state.", "The gap in r²SCAN is typically 20 to 30% too narrow, by our tests."], "structure": {"cell": {"a": 4.952, "c": 16.475}, "sites": [["Ca", "3a", 0, 0, 0], ["Pb", "3b", 0, 0, 0.5], ["B", "6c", 0, 0, 0.2418], ["O", "18f", 0.0123, 0.2838, 0.2442]], "relaxed_in": "r²SCAN", "starting_structure": "a calculated one, made by putting other elements into a structure from the Materials Project or the Crystallography Open Database and relaxing it with the learned potential PET-OMat"}, "values": {"refractive_index_at_long_wavelengths": 1.87, "electronic_permittivity": 3.5, "refractive_index_at_589_nm": 1.92, "refractive_index_at_589_nm_by_polarisation": {"across c": 1.97, "along c": 1.82}, "birefringence_at_long_wavelengths": 0.133, "birefringence_at_589_nm": 0.154, "abbe_number": 24, "onset_of_direct_absorption_at_1_per_μm_eV": 4.19, "onset_above_band_gap_eV": 0.56, "onset_of_direct_absorption_at_10_per_μm_eV": 4.49, "direct_absorption_at_589_nm_per_μm": 0, "efficiency_of_an_ideal_solar_cell_0.5_μm_thick_by_direct_absorption_percent": 0.0}, "ground_state": {"method": "r²SCAN", "program": "dft", "energy_above_hull_meV_per_atom": 0, "magnetic_order": "none"}, "notes_on_the_results": {"notes": ["Every transition is moved up by 1.10 eV, which makes the least direct gap 4.18 eV, as in HSE06. The band gap in HSE06 is 3.63 eV, and without phonons nothing is absorbed between the two.", "The transition across r²SCAN's least direct gap, at Γ, is allowed: its Kane energy 2|p|²/m is 1.31 eV, as a mean over polarisations (2.0 across c and 0.00 along c). That is summed over the 2 transitions within about 0.03 eV of the lowest.", "Some polarisation reaches 1 per μm at 4.18 eV, and at 4.47 eV all of them do, a spread of 0.29 eV. By axis, it is first reached at 4.18 eV across c and 4.47 eV along c.", "Up to 11 eV, the mean ε₂, smoothed by 0.1 eV, has peaks of 4.4 at 4.9 eV, 2.5 at 5.5 eV, 2.8 at 6.6 eV and 4.8 at 10.2 eV."]}, "run_times": {"this_property": ["HSE06 single point with band energies (10 atoms, 81 k-points, bands at 4 k-points): 16 s on 16 vCPUs (AMD EPYC).", "r²SCAN single point with independent-particle optics (10 atoms, 196 k-points, 66 bands, k·p interpolation between the k-points): 28 s on 4 vCPUs (Intel Xeon).", "r²SCAN single point with independent-particle optics (10 atoms, 196 k-points, 1 k-point for the optics, 21 empty bands): 10 s on 4 vCPUs (Intel Xeon).", "Together these used 6.8 vCPU-minutes."]}}